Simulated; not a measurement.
{"film": "amorphous In–Ga–Zn oxide (In:Ga:Zn = 1:3:2)", "defect": "one added H", "method": "Plane-wave PAW DFT in VASP 6.6.1, with the potentials In_d, Ga_d_GW, Zn, O and H, at 450 eV, in a periodic amorphous cell of about 72 metal atoms, made self-consistent at the one k-point (¼, ¼, ¼). Each run begins with a rough one in PBEsol, which in a charged cell gives a BRMIX warning, as it starts from neutral atoms. Every run is a single point at a structure that r²SCAN relaxed in our DFT code, in a cell that a learned potential had quenched. A defect's structure is a minimum from a search about one site. It needn't be the lowest there, nor its charge the stable one. The cell has one defect for about 100 O, and a uniform background cancels any charge. Its O are matched to the perfect film's by the least movement, which also names any vacant site, and a distance from the defect is from the nearest of that site and its H. The O K edge is the absorption of X-rays by one O's 1s electron, in the dipole approximation, as the mean of three polarisations. The cell is made self-consistent, without spin, with a whole 1s electron or half of one taken from that O and from the cell, in the meta-GGA r²SCAN or LAK. With that density held, the empty levels are found at four special k-points. A line's energy is its level, plus the cost in total energy of the whole hole in the same functional, plus one constant for each method, which puts crystalline ZnO's highest peak at 537.6 eV, the median of seven published spectra, which span 1.1 eV. Lines are Gaussians, 1 eV wide at half height, and there are no vibrations or excitations of a second electron. Everything is for 528 to 548 eV. The edge is where the cross-section first reaches 0.25 Mb, the mean energy is weighted by it, and a peak is a maximum that stands out by 3% of the highest. An initial-state shift is the depth of r²SCAN's 1s level with no hole, less the mean in the perfect cell. For that, the levels of the half of the atoms that lie furthest from the defect are aligned with the perfect cell's. The O is the hydroxyl's, or at a vacancy the one within 4 Å whose level the vacancy changes most, up or down. It's compared with the O at the same site of the perfect film. A film's spectrum would be the mean over all its O. The initial-state shifts aren't corrected for the charged defect's periodic images or background. In, Ga and Zn count as bonded to O within 2.65, 2.35 and 2.5 Å, and to H within 2.45, 2.2 and 2.25, and H to O within 1.3.", "film's_making": "The film is modelled by 8 cubic, periodic and stoichiometric cells of 168 atoms, with no surface and no hydrogen of their own. A learned potential cooled each from a melt, at 10 K/ps from 1,900 to 700 K, at no pressure. r²SCAN relaxed the cells to zero pressure, though a cube keeps a shear stress of about 1 GPa, and aged them: it put a vacancy (neutral, and +2) or a proton at each O, or a hydride beside each metal atom, relaxed, undid that and relaxed again, and kept any form that was over 0.04 eV lower with no O–O or metal–metal bond. A wider search can still find lower ones. A sputtered or ALD film isn't made so, and its structure may differ.", "known_errors": "At three sites in r²SCAN with a whole hole, a 3×3×3 mesh in place of the four k-points changed the cross-section by 1% on average, and moved the edge and peaks by at most 0.1 eV, though a faint peak can come or go. No larger cell was tried, and no second code has repeated a spectrum.", "lab_check": "Six measured peaks of crystalline β-Ga₂O₃, In₂O₃ and Mg(OH)₂ were compared with our nearest ones. On the scale that we had fixed beforehand, from the highest peaks of ZnO and MgO, r²SCAN's with a whole hole were 1.0 eV off on average, or 30% of the peaks' spacing, which misses our bar of 15%. That matched different peaks of MgO, so after seeing the spectra we set the scale here on ZnO alone. On it the miss is 0.5 eV (15%) with a whole hole in either functional, which is no fresh test. Half a hole does as well on the oxides, but gives no separate first peak in the hydroxide. The heights weren't checked, and we found no measured spectrum of a film like these or of a defect.", "series": "O K edges: added H atoms in amorphous In–Ga–Zn oxide (In:Ga:Zn = 1:3:2)", "cell": {"name": "cell 5, site 165, from a later search", "atoms_with_no_defect": "In12 Ga36 Zn24 O96", "side_Å": 12.89, "film's_density_g/cm³": 5.48}, "charge": "+1", "hydrogen_is": "a hydroxyl", "atoms_within_4_Å_of_the_defect_or_described_below,_by_their_numbers_in_this_cell,_xyz_in_Å": "H 168: 0.00 0.00 0.00; O 140: 0.19 -0.92 0.23; O 165: -0.50 2.19 -0.10; Ga 32: -0.42 -2.02 -1.17; Zn 58: 0.29 1.98 1.71; O 76: 1.75 0.71 2.17; O 162: -1.84 -1.02 -2.02; In 6: 0.07 -0.94 2.82; Ga 36: 0.26 2.58 -1.76; O 152: -0.80 0.95 3.09; Zn 66: 3.18 0.21 0.98; Ga 44: -2.37 2.53 -0.09; O 77: -0.67 1.61 -3.03; O 95: -1.71 -3.09 -0.37; O 118: 3.19 -1.57 0.16; Ga 41: -2.19 0.61 -2.75; O 142: -3.18 1.25 -1.24; O 130: 1.92 2.07 -2.38; Ga 34: 2.17 -2.86 0.92; O 149: 0.57 -2.43 -2.75; O 154: -1.76 -2.09 2.58; O 166: 1.05 -3.60 -0.39; O 128: 1.34 -2.54 2.53; Zn 68: -3.25 -1.85 -0.87", "O": "atom 140", "is": "a hydroxyl's O", "neighbours_(and_how_many_O_each_metal_has)": "Ga at 1.88 Å (5 O), In at 2.59 Å (6 O); H at 0.968 Å", "from_the_defect_Å": 0.97, "in_the_perfect_film": "Ga at 1.81 Å (4 O), Ga at 1.82 Å (4 O)", "moved_from_there_Å": 1.14, "initial-state_shift_in_r²SCAN_eV": 0.3, "of_which_the_change_from_the_perfect_film_eV": 1.09, "absorption_in_the_perfect_film": {"cross-section_in_Mb_at_every_0.5_eV_from_528_eV": {"r²SCAN, whole hole": "0.00 0.00 0.00 0.00 0.00 0.02 0.07 0.19 0.39 0.63 0.81 0.84 0.83 0.90 0.96 0.95 0.91 0.83 0.71 0.70 0.72 0.67 0.59 0.51 0.43 0.38 0.36 0.36 0.39 0.41 0.35 0.29 0.28 0.33 0.38 0.39 0.38 0.36 0.34 0.33 0.35", "r²SCAN, half a hole": "0.00 0.00 0.00 0.00 0.01 0.04 0.10 0.19 0.31 0.46 0.60 0.69 0.74 0.85 1.00 1.13 1.16 1.01 0.92 0.92 0.93 0.92 0.87 0.74 0.60 0.51 0.48 0.48 0.52 0.48 0.39 0.34 0.36 0.41 0.45 0.45 0.44 0.41 0.38 0.37 0.38", "LAK, whole hole": "0.00 0.00 0.00 0.00 0.00 0.02 0.08 0.21 0.41 0.64 0.80 0.82 0.83 0.89 0.93 0.94 0.94 0.82 0.68 0.66 0.68 0.64 0.57 0.49 0.42 0.37 0.35 0.34 0.37 0.40 0.36 0.29 0.28 0.33 0.37 0.38 0.36 0.35 0.34 0.32 0.35"}, "peaks_in_eV_(and_Mb)": {"r²SCAN, whole hole": "535.1 (0.97), 542.4 (0.41), 545.4 (0.39)", "r²SCAN, half a hole": "535.8 (1.17), 542.0 (0.52), 545.2 (0.46)", "LAK, whole hole": "535.7 (0.95), 542.4 (0.40), 545.3 (0.38)"}, "edge_eV": {"r²SCAN, whole hole": 531.67, "r²SCAN, half a hole": 531.75, "LAK, whole hole": 531.62}, "mean_energy_eV": {"r²SCAN, whole hole": 538.26, "r²SCAN, half a hole": 538.66, "LAK, whole hole": 538.22}}, "absorption_with_the_defect": {"cross-section_in_Mb_at_every_0.5_eV_from_528_eV": {"r²SCAN, whole hole": "0.00 0.00 0.00 0.00 0.00 0.00 0.00 0.00 0.03 0.10 0.24 0.50 0.80 0.94 0.97 1.07 1.31 1.25 0.92 0.79 0.87 0.88 0.76 0.68 0.66 0.63 0.56 0.48 0.43 0.42 0.38 0.34 0.32 0.30 0.30 0.32 0.34 0.38 0.42 0.39 0.38", "r²SCAN, half a hole": "0.00 0.00 0.00 0.00 0.00 0.00 0.00 0.01 0.02 0.06 0.15 0.28 0.43 0.59 0.71 0.78 0.92 1.04 1.02 1.00 1.11 1.14 1.08 1.02 0.96 0.87 0.76 0.68 0.66 0.62 0.55 0.47 0.39 0.37 0.38 0.39 0.40 0.44 0.43 0.43 0.43", "LAK, whole hole": "0.00 0.00 0.00 0.00 0.00 0.00 0.00 0.01 0.05 0.15 0.29 0.51 0.78 0.93 0.99 1.15 1.33 1.17 0.85 0.74 0.81 0.82 0.71 0.64 0.62 0.62 0.57 0.51 0.44 0.43 0.39 0.35 0.32 0.29 0.30 0.33 0.34 0.37 0.40 0.38 0.36"}, "peaks_in_eV_(and_Mb)": {"r²SCAN, whole hole": "536.2 (1.34), 538.3 (0.90)", "r²SCAN, half a hole": "536.6 (1.05), 538.3 (1.15)", "LAK, whole hole": "536.0 (1.33), 538.3 (0.83), 547.0 (0.40)"}, "edge_eV": {"r²SCAN, whole hole": 533.02, "r²SCAN, half a hole": 533.41, "LAK, whole hole": 532.87}, "mean_energy_eV": {"r²SCAN, whole hole": 538.93, "r²SCAN, half a hole": 539.71, "LAK, whole hole": 538.88}}, "change_from_the_perfect_film_eV": {"edge": {"r²SCAN, whole hole": 1.35, "r²SCAN, half a hole": 1.65, "LAK, whole hole": 1.25}, "mean energy": {"r²SCAN, whole hole": 0.67, "r²SCAN, half a hole": 1.05, "LAK, whole hole": 0.66}}, "run_times": ["r²SCAN ground state, with core levels and field gradients, in VASP, 2 runs (168 to 169 atoms): 500 to 504 s each on 16 vCPUs (Intel Xeon).", "r²SCAN single point with a core hole, and its absorption at that density, in VASP, 2 runs (168 to 169 atoms): 2,066 to 2,748 s each on 16 vCPUs (Intel Xeon).", "r²SCAN single point with half a core hole, and its absorption at that density, in VASP, 2 runs (168 to 169 atoms): 2,229 to 2,585 s each on 16 vCPUs (Intel Xeon).", "LAK single point with a core hole, and its absorption at that density, in VASP, 2 runs (168 to 169 atoms): 1,764 to 2,600 s each on 16 vCPUs (AMD EPYC).", "LAK ground state, with core levels and field gradients, in VASP, 2 runs (168 to 169 atoms): 790 to 1,014 s each on 16 vCPUs (Intel Xeon)."]}